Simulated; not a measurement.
{"formula": "CsMgMoF6", "space_group": "Imma", "property": "magnetic ordering temperature, exchange couplings and magnons", "method": {"name": "r²SCAN+U (U = 2.7 eV on Mo) fit to collinear orders' energies, with a classical Monte Carlo", "program": "The DFT code and UppASD 6.0.2", "known_error": "On oxides and fluorides with a U it was mostly too low, and came within a quarter of the measured ordering temperature for 7 of 9 in our first test but only 1 of 11 in a second, where it gave 0.1 to 2 times the measured one, and it was far too high for a ferromagnetic iodide."}, "notes": ["These values belong to the calculated collinear order, which may well not be the real one, and another order would have others.", "The couplings are from the energies of collinear orders, with the relaxed crystal held. 14 runs were made, in cells of up to 36 atoms. The k-meshes have 18 to 27 points.", "The Curie–Weiss temperature is much rougher than an ordering temperature, and can have the wrong sign where couplings compete.", "A coupling's neighbours are the number of such pairs that an atom of its first site has, on average.", "With the same couplings, quantum spins S would have mean-field and Curie–Weiss temperatures (S + 1)/S times as large as these classical ones.", "With a U the couplings and magnons may still be too strong. Classical spins order too low, which can hide that in the temperature.", "The remaining notes are on the crystal's structure and ground state.", "The gap in r²SCAN+U may be too narrow, but a U on Mo or W can also open a gap in a crystal that is really a metal.", "r²SCAN+U can choose the wrong magnetic order, or give one to a crystal that really has none."], "caution": "The crystal's structure or ground state is in some doubt; see the notes after the results.", "values": {"curie_temperature_K": 1.2, "mean_field_temperature_K": 4.3, "curie_weiss_temperature_K": 4.3, "model_keeps_the_order": true, "magnon_bandwidth_meV": 1.4, "spin_wave_stiffness_meV_Å2": 0.79, "exchange_stiffness_pJ_per_m": 0.01, "mean_spins_with_what_they_induce_μB": {"Mo": 3.0}, "chief_couplings": [{"pair": "Mo–Mo", "distance_Å": 3.78, "neighbours": 2, "J_meV": 0.52}, {"pair": "Mo–Mo", "distance_Å": 6.46, "neighbours": 4, "J_meV": 0.01}, {"pair": "Mo–Mo", "distance_Å": 7.42, "neighbours": 2, "J_meV": 0.0}, {"pair": "Mo–Mo", "distance_Å": 7.49, "neighbours": 4, "J_meV": 0.0}, {"pair": "Mo–Mo", "distance_Å": 7.56, "neighbours": 2, "J_meV": 0.01}]}, "structure": {"cell": {"a": 7.422, "b": 7.563, "c": 10.579}, "sites": [["Cs", "4e", 0, 0.25, 0.5944], ["Mg", "4c", 0.25, 0.25, 0.25], ["Mo", "4a", 0, 0, 0], ["F", "4e", 0, 0.25, 0.2996], ["F", "4e", 0, 0.25, 0.9159], ["F", "16j", 0.2069, 0.0628, 0.1202]], "relaxed_in": "r²SCAN+U (U = 2.7 eV on Mo)", "starting_structure": "a calculated one from the Alexandria database"}, "ground_state": {"method": "r²SCAN+U", "program": "dft", "energy_above_hull_meV_per_atom": 0, "magnetic_order": "ferromagnetic", "kind_of_order_is_decided_in_this_method": false}, "notes_on_the_results": {"notes": ["They are fitted to E = −Σ J e·e over pairs of unit vectors, so a positive J favours parallel spins. There are 6 couplings, out to 7.6 Å, which take in those of longer bonds. Of the couplings, 1 is too small to tell from none, and taken as none. The fit misses the energies by 0.00 meV per spin, where those energies span 1.1 meV per spin.", "All of one atom's couplings add up to: Mo +1.10 meV.", "In the model this order is stable against every small turn, so no spiral, canting or other order lies lower.", "The magnons are from linear spin-wave theory without anisotropy. Their stiffness is the geometric mean of three principal values that run from 0.22 to 5.3 meV Å².", "The remaining notes are on the crystal's structure and ground state.", "The magnetic order is undecided, since the lowest states are too close to rank with confidence.", "The gap depends on the order: in r²SCAN+U and on the same k-points, another state, with opposed spins and no net moment, has a gap that is 0.07 eV wider."]}, "run_times": {"this_property": ["r²SCAN+U single point, 2 runs (18 atoms, 3×3×3 k-mesh, spin-polarised): 17 to 19 s each on 4 vCPUs (Intel Xeon).", "r²SCAN+U single point, 12 runs (36 atoms, spin-polarised): from 6 s (3×3×3 k-mesh) to 35 s (18 k-points) on 16 vCPUs, summing to 2.8 min.", "UppASD, classical Heisenberg Monte Carlo temperature scan with the model's ground state and spin waves (2 spins and 14 couplings per cell, supercells of some thousands of spins): 16 s on 16 vCPUs (Intel Xeon).", "Together these used 52 vCPU-minutes."]}}